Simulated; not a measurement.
{"formula": "Ta4AlC3", "space_group": "P6_3/mmc", "property": "relaxed structure and ground state", "method": {"name": "r²SCAN-L", "program": "VASP 6.6.1", "in_general": "The crystal is relaxed with density functional theory in VASP, a plane-wave PAW code, using r²SCAN-L, a meta-GGA functional that takes the density's Laplacian in place of the orbitals' kinetic energy, with spin. DFT starts from a learned potential's guess (PET-MAD or PET-OMat) where that lies near the starting structure, and from the starting structure too where the guess goes far. A few collinear magnetic orders are tried wherever a moment survives, and the relaxation keeps the starting symmetry unless such an order lowers it. All this is at 0 K, for perfectly ordered crystals, without zero-point energy, spin–orbit coupling, a Hubbard U or long-range dispersion forces. VASP gives the energies, forces and stresses, and our own optimiser moves the atoms and the cell, with the stress corrected for the finite cutoff. With moments it converges badly in VASP at these settings. In our tests on 16 small magnets a tenth of its runs failed, and only four crystals had a result after four or more hours on 16 CPUs. Four elements that it doesn't take here converged in it to energies that seem too low by over 0.1 eV per atom, and a compound could do the same.", "caveats": ["In our tests this functional took one or more elements, which it isn't run on, to energies that seem too low by over 0.1 eV per atom. A compound could do the same.", "Two forms have this group. This is α, of the Ti₄AlN₃ type, and β is calculated apart."]}, "values": {"volume_Å3_per_atom": 12.87, "density_g_per_cm3": 12.69, "formation_energy_eV_per_atom": -0.589, "band_gap_eV": 0.0, "magnetic_order": "none"}, "structure": {"cell": {"a": 3.135, "c": 24.182}, "sites": [["Ta", "4e", 0, 0, 0.158], ["Ta", "4f", "1/3", "2/3", 0.0554], ["Al", "2c", "1/3", "2/3", 0.25], ["C", "2a", 0, 0, 0], ["C", "4f", "1/3", "2/3", 0.6081]], "relaxed_in": "r²SCAN-L", "starting_structure": "a measured one from the Crystallography Open Database", "before_relaxation": {"space_group": "P6_3/mmc", "cell": {"a": 3.112, "c": 24.111}, "sites": [["Ta", "4e", 0, 0, 0.158], ["Ta", "4f", "1/3", "2/3", 0.0548], ["Al", "2c", "1/3", "2/3", 0.25], ["C", "2a", 0, 0, 0], ["C", "4f", "1/3", "2/3", 0.6079]]}}, "measured": ["Measured at an unlisted temperature: a = 3.112 Å and c = 24.111 Å (Etzkorn et al., Inorganic Chemistry, 2007; COD 4307746). The relaxed volume is 1.8% larger. In the measured cell, the relaxed fractional coordinates put every atom within 0.02 Å of its measured place."], "notes_on_the_results": {"notes": ["Relaxed Ta₄AlC₃: space group P6_3/mmc, 16 atoms in the primitive cell, 12.87 Å³ per atom, 12.69 g/cm³", "Neighbours: Ta1 has 3 C at 2.17 Å, 3 Al at 2.87 Å and 9 Ta (3 at 3.07 and 6 at 3.14 Å). Ta2 has 6 C (3 at 2.21 and 3 at 2.25 Å) and 12 Ta (3 at 3.07, 6 at 3.14 and 3 at 3.23 Å) [TaC₆ octahedron]. Al has 6 Ta at 2.87 Å and 6 Al at 3.14 Å [anticuboctahedron]. C1 has 6 Ta at 2.25 Å. C2 has 6 Ta (3 at 2.17 and 3 at 2.21 Å).", "Formation energy: −0.589 eV per atom, from bcc Ta (space group Im-3m), fcc Al (space group Fm-3m) and graphite (space group P6_3/mmc).", "Magnetism: no moments. No lower state came from starting with parallel spins.", "Band gap (r²SCAN-L): none, so it is a metal. The density of states at the Fermi level, averaged over about 0.1 eV, is 0.37 per eV per atom."]}, "run_times": {"this_calculation": ["VASP, r²SCAN-L single point, 3 runs (16 atoms, light settings): from 10 min (36 k-points, spin-polarised) to 25 min (200 k-points) on 4 vCPUs (AMD EPYC), summing to 57 min.", "VASP, r²SCAN-L single point (16 atoms, 338 k-points): 24 min on 16 vCPUs (AMD EPYC).", "The learned potential PET-OMat, finite-difference Hessian to precondition DFT's relaxation, 2 runs (16 atoms): 10 to 14 s each on 4 vCPUs (Intel Xeon).", "VASP, r²SCAN-L relaxation, 2 runs (16 atoms): 35 min (338 k-points, 3 steps) and 46 min (200 k-points, 4 steps) on 16 vCPUs (AMD EPYC).", "VASP, r²SCAN-L single point with band energies (16 atoms, 294 k-points, bands at 90 k-points): 22 min on 16 vCPUs (AMD EPYC).", "Together these used 38 vCPU-hours."]}}